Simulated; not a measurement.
{"formula": "Cs2AgPdO4", "space_group": "Amm2", "property": "band gap", "method": {"name": "HSE06, without phonons or spin–orbit coupling", "program": "dft", "known_error": "In our one test on a magnet of a 4d or 5d metal HSE06's gap was about 2 eV wider than the measured one, and in 44 magnetic insulators of 3d metals it missed by 0.7 eV on average."}, "notes": ["The least direct gap is taken within one spin.", "Whether the gap is direct is judged in the zone of the magnetic cell, which is twice as large as the crystal's primitive cell and folds its bands.", "The remaining notes are on the crystal's structure and ground state.", "r²SCAN can choose the wrong magnetic order, or give one to a crystal that really has none."], "caution": "Some of these results are doubtful; see the notes after them.", "structure": {"cell": {"a": 5.941, "b": 5.15, "c": 12.626}, "sites": [["Cs", "2a", 0, 0, 0], ["Cs", "2b", 0.5, 0, 0.3851], ["Ag", "2a", 0, 0, 0.6948], ["Pd", "2b", 0.5, 0, 0.6903], ["O", "4c", 0.2465, 0, 0.5881], ["O", "4c", 0.2556, 0, 0.7971]], "relaxed_in": "r²SCAN", "starting_structure": "a calculated one from the Open Quantum Materials Database"}, "values": {"band_gap_eV": 1.55, "gap_type": "indirect", "least_direct_gap_eV": 1.62, "sizes_of_the_largest_moments_within_atomic_spheres_μB": {"Pd": 0.43, "O": 0.25}}, "ground_state": {"method": "r²SCAN", "program": "dft", "energy_above_hull_meV_per_atom": 42, "band_gap_eV": 0.29, "magnetic_order": "ferromagnetic", "kind_of_order_is_decided_in_this_method": false}, "notes_on_the_results": {"notes": ["Both edges belong to the minority spin.", "HSE06 can hold up moments and open a false gap in a compound of a 4d or 5d metal that is really a metal, as many ruthenates and molybdates are.", "The remaining notes are on the crystal's structure and ground state.", "The magnetic order is undecided, since the lowest states are too close to rank with confidence.", "The gap depends on the order: in r²SCAN and on the same k-points, another state, with opposed spins and no net moment, has a gap that is 0.09 eV wider.", "A distortion to a lower symmetry shifts atoms by up to 0.07 Å, which is averaged out in the structure that is given."]}, "run_times": {"this_property": ["HSE06 single point with band energies, 2 runs (16 atoms, 24 k-points, spin-polarised): 99 s (bands at 4 k-points) and 2.0 min (bands at 6 k-points) on 16 vCPUs (Intel Xeon)."]}}